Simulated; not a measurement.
{"formula": "V2FeCo2", "space_group": "Cmc2_1", "property": "electric field gradients and quadrupole couplings", "method": {"name": "r²SCAN", "program": "dft", "known_error": "In our tests on 74 crystals, none a known magnet or with a U, 83 quadrupole couplings lay typically 10% from the measured ones, but small ones can be far off, and in four salts with nearly degenerate d orbitals Fe's Mössbauer splittings were mostly 1.6 to 3 times too large."}, "notes": ["The gradients are for atoms at rest. Vzz is the tensor's principal value of largest size. A coupling is the size of eQVzz/h, for the isotope's tabulated quadrupole moment Q (Stone, IAEA, INDC(NDS)-0833, 2021). A site's number counts its element's sites in the structure's order.", "The gradients are those of the magnetic state, whose order, uneven filling of the orbitals or slight distortion can give a site a gradient or an asymmetry that the structure's symmetry forbids. Where it makes a site's atoms differ, the largest is given. An NQR line leaves out the hyperfine field of that order, which would split it.", "The remaining notes are on the crystal's structure and ground state.", "r²SCAN puts the magnetic metals Cr, Fe and Co too low in energy beside many of their compounds, so one that has been made can seem unstable, most of all where that element is among its competing phases.", "r²SCAN can give a metal moments that are too large, or that the real one lacks, and can choose the wrong order."], "caution": "Some of these results are doubtful; see the notes after them.", "values": {"sites": {"V1": {"Vzz_1e21_V_per_m2": 3.04, "asymmetry": 0.01, "Vzz_axis": "at 45° to its shortest bond (to Fe)", "isotope": "51V", "quadrupole_coupling_size_MHz": 3.82, "highest_NQR_line_MHz": 0.819}, "V2": {"Vzz_1e21_V_per_m2": 2.21, "asymmetry": 0.01, "Vzz_axis": "towards a neighbouring Co", "isotope": "51V", "quadrupole_coupling_size_MHz": 2.78, "highest_NQR_line_MHz": 0.596}, "Fe": {"Vzz_1e21_V_per_m2": -2.29, "asymmetry": 0.91}, "Co1": {"Vzz_1e21_V_per_m2": 3.25, "asymmetry": 0.25, "isotope": "59Co", "quadrupole_coupling_size_MHz": 33.0, "highest_NQR_line_MHz": 7.02}, "Co2": {"Vzz_1e21_V_per_m2": 1.38, "asymmetry": 0.89, "isotope": "59Co", "quadrupole_coupling_size_MHz": 14.0, "highest_NQR_line_MHz": 2.74}}}, "structure": {"cell": {"a": 4.092, "b": 11.913, "c": 4.857}, "sites": [["V", "4a", 0, 0.0863, 0], ["V", "4a", 0, 0.2961, 0.1779], ["Fe", "4a", 0, 0.1153, 0.4948], ["Co", "4a", 0, 0.3146, 0.6705], ["Co", "4a", 0, 0.4944, 0.3261]], "relaxed_in": "r²SCAN", "starting_structure": "a calculated one from the Alexandria database"}, "ground_state": {"method": "r²SCAN", "program": "dft", "energy_above_hull_meV_per_atom": 218, "magnetic_order": "antiferromagnetic"}, "notes_on_the_results": {"notes": ["By Löwdin's projections, V1's d orbitals hold 4.01 electrons, and dxy + dx²−y² − (dxz + dyz)/2 − dz² is +0.07, with z along the axis of Vzz; V2's d orbitals hold 4.03 electrons, and dxy + dx²−y² − (dxz + dyz)/2 − dz² is +0.05, with z along the axis of Vzz. These counts move charge from anions to cations, so they compare only between sites with like neighbours, and to about 0.03 electron. A positive imbalance makes Vzz more positive, but uneven p orbitals, which aren't counted, often outweigh it.", "At Fe, Co1 and Co2, a coarser mesh of k-points may change the gradient by up to a quarter, or by 0.04 × 10²¹ V/m² where it is small.", "Where the asymmetry is near 1, Vzz's sign and axis say little."]}, "run_times": {"this_property": ["r²SCAN single point with electric field gradients, 2 runs (20 atoms, spin-polarised): 2.2 min (792 k-points) and 2.3 min (378 k-points) on 16 vCPUs.", "r²SCAN single point (20 atoms, 378 k-points, spin-polarised): 3.7 min on 16 vCPUs (Intel Xeon).", "Together these used 2.2 vCPU-hours."]}}